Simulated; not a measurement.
{"formula": "Ba3AuGa", "space_group": "Fmmm", "property": "orbital make-up of the electronic states", "method": {"name": "r²SCAN, with Löwdin's projections of the states", "program": "our DFT code", "known_error": "In our tests on 61 crystals, our DFT code and VASP agreed within 0.05 eV on a centre and 1 point on a share nine times in ten, but another choice of orbitals often changes a share by 10 to 60% of itself, and typically moves a centre by 0.1 eV, or by 0.3 for an early metal's d and 0.7 for a metal's p."}, "notes": ["Our DFT code projects the states on free atoms' orbitals, made orthogonal by Löwdin's method, and our own script averages over energy, so counts and shares are approximate.", "A shell's centre is the mean energy of the middle 80% of its filled states, over all its element's atoms, and its marks are the means around their 10% and 90% points. Its count includes its share of the bonds, so a formally empty shell has one too.", "Energies are from the Fermi level, and states are counted down to −12 eV, or −17 for Ba 5p, Ga 4s and Ga 4p. A shell may have gaps between its marks, so its centre is a mean and needn't be a level. Weight in a distant band can pull a mark far out, and the centre too.", "Densities of states are of both spins, and are converged to about 5%, except beside narrow peaks and in dips. Those at the Fermi level are averaged over about 0.1 eV, so beside a steep edge they take in its tail.", "The rest of the states lies in shells that aren't named, such as most elements' outer s, or in no orbital, as between the atoms. Most metals' empty p shells aren't projected on, so their neighbours' counts and shares take in part of that weight.", "The empty d shell of Ba is projected on for the shares, and not for the counts.", "The d shell of Ba is wide enough to take in part of the neighbours' states, so its weight at the Fermi level can be too high.", "These states are calculated without spin–orbit coupling, which would split Au 5d and Ba 5p."], "values": {"filled_shells": {"Ba 5p": {"electrons_per_atom": 6.0, "centre_eV": -14.33, "lower_mark_eV": -14.9, "upper_mark_eV": -13.9}, "Au 5d": {"electrons_per_atom": 9.8, "centre_eV": -4.69, "lower_mark_eV": -4.9, "upper_mark_eV": -4.5}, "Ga 4s": {"electrons_per_atom": 1.5, "centre_eV": -5.5, "lower_mark_eV": -6.7, "upper_mark_eV": -3.6}, "Ga 4p": {"electrons_per_atom": 3.1, "centre_eV": -1.1, "lower_mark_eV": -4.7, "upper_mark_eV": -0.3}}, "states_at_the_fermi_level_per_eV_per_atom": 0.84, "mean_states_per_eV_per_atom_in_ranges_from_the_fermi_level": {"−1.5 to 0 eV": 0.76, "−0.3 to 0 eV": 0.77, "0 to 0.3 eV": 0.71, "0 to 1.5 eV": 0.86}, "shares_at_the_fermi_level_percent": {"Ba 5d": 65, "Ga 4p": 13, "Au 5d": 1, "Ga 4s": 1, "the rest": 21}, "states_at_the_fermi_level_per_eV_per_atom_of_its_element": {"Ba 5d": 0.9, "Au 5d": 0.04, "Ga 4s": 0.031, "Ga 4p": 0.53}}, "structure": {"cell": {"a": 7.553, "b": 10.201, "c": 18.8}, "sites": [["Ba", "8i", 0, 0, 0.2038], ["Ba", "16m", 0, 0.1964, 0.4065], ["Au", "8f", 0.25, 0.25, 0.25], ["Ga", "8g", 0.1691, 0, 0]], "relaxed_in": "r²SCAN", "starting_structure": "a calculated one from the Alexandria database"}, "ground_state": {"method": "r²SCAN", "program": "our DFT code", "energy_above_hull_meV_per_atom": 41, "magnetic_order": "none"}, "notes_on_the_results": {"notes": ["Within 1.5 eV of the Fermi level the density of states, per eV and atom and averaged over about 0.1 eV, is highest (1.12) at +0.95 eV. Within 1.5 eV of the Fermi level it is lowest (0.37) at the lower end of that range."]}, "run_times": {"this_property": ["Our DFT code, r²SCAN single point with density of states, 2 runs (10 atoms, 6×6×6 k-mesh, 12×12×12 k-mesh for the density of states): 52 to 59 s each on 16 vCPUs (AMD EPYC).", "Of these, the runs added for the analysis of the shells (methods run: r²SCAN) used 16 vCPU-minutes.", "Of these, the runs added for the analysis of the Fermi level (methods run: r²SCAN) used 14 vCPU-minutes.", "A calculation may also rest on runs that weren't added for it."]}}